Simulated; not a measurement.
{"formula": "BaFeCr2O8", "space_group": "P-1", "property": "magnetic ground state among collinear orders", "method": {"name": "r²SCAN+U (U = 2.5 eV on Fe and 1 eV on Cr)", "program": "dft", "known_error": "On oxides and halides with a U in our tests, it told rightly whether a magnet has a net moment or is an antiferromagnet in 158 of 184, missed measured ordered moments by 0.3 μB on average, and gave an order to 10 of 11 that really have none. Its competing phases and elements may have used one too. Put on one zero, their energies agreed within 0.13 meV per atom in nine of ten, but about one magnetic run in fifty ended in another state."}, "notes": ["The moments are spins alone, and a site's is that within a sphere whose radius is about 0.4 of its atom's shortest bond.", "In our tests on oxides, the gap in r²SCAN with a U missed measured ones by 0.5 eV on average, and was about as often too wide as too narrow.", "The nearest spins form triangles, whose three spins can't all be opposed. So a non-collinear order, which this search leaves out, may be lower.", "With a U, an order of the d orbitals can distort a crystal far more than it really does."], "caution": "Some of these results are doubtful; see the notes after them.", "values": {"magnetic_order": "antiferromagnetic", "kind_of_order_is_decided_in_this_method": false, "net_moment_μB_per_formula_unit": 0.0, "site_moments_μB": {"Fe": [3.46, -3.46]}, "list_of_orders": [{"order": "parallel spins", "energy_meV_per_magnetic_atom": 0}, {"order": "spins opposed in none of the Fe–Fe pairs at 5.46 Å, none at 5.50 Å and all at 7.19 Å", "energy_meV_per_magnetic_atom": 0.0}, {"order": "spins opposed in all of the Fe–Fe pairs at 5.46 Å, none at 5.50 Å and none at 7.19 Å", "energy_meV_per_magnetic_atom": 2.2}, {"order": "spins opposed in all of the Fe–Fe pairs at 5.46 Å, none at 5.50 Å and all at 7.19 Å", "energy_meV_per_magnetic_atom": 2.2}, {"order": "the ground state's order (spins opposed in half of the Fe–Fe pairs at 5.46 Å, all at 5.50 Å and none at 7.19 Å)", "energy_meV_per_magnetic_atom": 3.2}]}, "structure": {"cell": {"a": 5.348, "b": 5.36, "c": 7.268, "alpha": 89.33, "beta": 89.89, "gamma": 60.19}, "sites": [["Ba", "1a", 0, 0, 0], ["Fe", "1b", 0, 0, 0.5], ["Cr", "2i", 0.3316, 0.3373, 0.747], ["O", "2i", 0.1033, 0.2374, 0.6767], ["O", "2i", 0.2294, 0.6699, 0.6789], ["O", "2i", 0.3335, 0.3301, 0.9716], ["O", "2i", 0.3407, 0.8882, 0.3227]], "relaxed_in": "r²SCAN+U (U = 2.5 eV on Fe and 1 eV on Cr)", "starting_structure": "a calculated one from the Alexandria database"}, "ground_state": {"method": "r²SCAN+U", "program": "dft", "energy_above_hull_meV_per_atom": 56}, "notes_on_the_results": {"notes": ["The lowest orders lie so close that the rougher and the final runs rank them differently, so the kind of order isn't decided.", "By their coarse meshes of k-points, the list's energies can be several meV off.", "The crystal's relaxation began in space group P-3m1 with 12 atoms in the primitive cell, and didn't keep that symmetry.", "Spins are opposed in 2/3 of the Fe–Fe pairs at 5.36 Å and in none at 7.27 Å. The spins form alternating (010) layers, 4.7 Å apart.", "This is the lowest state found from eight collinear starts. The list's distances and energies, per Fe, are from rougher runs with fewer k-points, on the structure to which parallel spins first relaxed. With the two compared states relaxed and with the full k-points, this state lies 0.9 meV per Fe below parallel spins. The list leaves out further states, from +3.2 up.", "Parallel spins gain 11.4 meV per Fe by a distortion that changes the crystal's symmetry, to which an opposed order led, and the comparison allows for that.", "The electrons with a U may settle in several states, and this is the lowest that a search found in this cell. The orbitals with a U have less symmetry than the starting structure, and the atoms were free to follow. A run that starts from free atoms' orbitals, with high parallel spins, ends instead in another insulating state. That lies 4 meV per atom above the lowest state that a search of the orbitals finds, with both on a starting guess that a learned potential had relaxed and DFT hadn't."]}}